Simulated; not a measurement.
{"formula": "CaPb2RuO6", "space_group": "R-3", "property": "band gap", "method": {"name": "HSE06, without phonons or spin–orbit coupling", "program": "dft", "known_error": "In our tests HSE06 and r²SCAN disagreed on which magnets are half-metals, as on Co₂MnSi and Co₂FeSi, and we have no test of one spin's gap against measurement."}, "notes": ["HSE06 exaggerates a metal's splitting of the spins, and can make a half-metal of one that really has no such gap, or no moments.", "The calculation keeps the crystal's symmetry, so it could miss a gap that needs orbitals or charges to order, or atoms to pair.", "Spin–orbit coupling, which is left out, can open a gap in a partly filled 4d or 5d shell.", "The remaining notes are on the crystal's structure and ground state.", "Without a U, r²SCAN can turn an insulating oxide or halide with moments into a metal.", "The magnetic orders were compared without spin–orbit coupling, which is strong on Ru, and can change which is lowest.", "r²SCAN can give a metal moments that are too large, or that the real one lacks, and can choose the wrong order."], "caution": "The crystal's structure or ground state is in some doubt; see the notes after the results.", "values": {"band_gap_eV": 0.0, "gap_of_one_spin_eV": 1.21}, "structure": {"cell": {"a": 5.936, "c": 13.541}, "sites": [["Ca", "3a", 0, 0, 0], ["Pb", "6c", 0, 0, 0.2648], ["Ru", "3b", 0, 0, 0.5], ["O", "18f", 0.0493, 0.4368, 0.2513]], "relaxed_in": "r²SCAN", "starting_structure": "a calculated one, made by putting other elements into a structure from the Materials Project or the Crystallography Open Database and relaxing it with the learned potential PET-OMat"}, "ground_state": {"method": "r²SCAN", "program": "dft", "energy_above_hull_meV_per_atom": 36, "band_gap_eV": 0.0, "band_gap_with_spin_orbit_eV": 0.0, "magnetic_order": "ferromagnetic"}, "notes_on_the_results": {"notes": ["It is a half-metal in HSE06: the minority spin has a gap of 1.21 eV, with the Fermi level about 0.3 eV above the gap's lower edge.", "In r²SCAN it is a half-metal too.", "The remaining notes are on the crystal's structure and ground state.", "The Ru ions lie on a symmetry axis and, by a rough count from the net moment, may have their d level partly filled. Uniform strains that split it led to no clearly lower state, but no run started from a Jahn–Teller distortion that alternates from ion to ion. So r²SCAN could have missed a gap that needs such a distortion, or an order of the orbitals or charges."]}, "run_times": {"this_property": ["HSE06 single point with band energies, 2 runs (10 atoms, 5×5×5 k-mesh, bands at 7 k-points, spin-polarised): 60 to 76 s each on 16 vCPUs (Intel Xeon).", "PBEsol+U single point (10 atoms, 3×3×3 k-mesh, spin-polarised): 5 s on 4 vCPUs (Intel Xeon).", "PBEsol+U search for the lowest filling of the orbitals (10 atoms, 3×3×3 k-mesh, spin-polarised, light settings): 6 s on 4 vCPUs (AMD EPYC 9R45).", "PBEsol+U single point, 5 runs (10 atoms, 3×3×3 k-mesh, spin-polarised): 3 to 7 s each on 4 vCPUs, summing to 23 s.", "Together these used 39 vCPU-minutes."]}}